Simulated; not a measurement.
{"formula": "SrCa2Zn4", "space_group": "Immm", "property": "electric field gradients and quadrupole couplings", "method": {"name": "r²SCAN", "program": "dft", "known_error": "In our tests on 74 crystals, 83 quadrupole couplings of various elements lay typically 10% from the measured ones, and within 25% four times in five, though small ones can be far off."}, "notes": ["The gradients are for atoms at rest. Vzz is the tensor's principal value of largest size. A coupling is the size of eQVzz/h, for the isotope's tabulated quadrupole moment Q (Stone, IAEA, INDC(NDS)-0833, 2021). A site's number counts its element's sites in the structure's order."], "caution": "Some of these results are doubtful; see the notes after them.", "values": {"sites": {"Sr": {"Vzz_1e21_V_per_m2": -1.45, "asymmetry": 0.93, "isotope": "87Sr", "quadrupole_coupling_size_MHz": 10.7, "highest_NQR_line_MHz": 1.65}, "Ca": {"Vzz_1e21_V_per_m2": -0.39, "asymmetry": 0.67, "isotope": "43Ca", "quadrupole_coupling_size_MHz": 0.387, "highest_NQR_line_MHz": 0.079}, "Zn1": {"Vzz_1e21_V_per_m2": 5.72, "asymmetry": 0.08, "Vzz_axis": "along a", "isotope": "67Zn", "quadrupole_coupling_size_MHz": 16.9, "highest_NQR_line_MHz": 5.06}, "Zn2": {"Vzz_1e21_V_per_m2": 4.63, "asymmetry": 0.79, "Vzz_axis": "along a", "isotope": "67Zn", "quadrupole_coupling_size_MHz": 13.7, "highest_NQR_line_MHz": 3.74}}}, "structure": {"cell": {"a": 4.232, "b": 4.474, "c": 19.035}, "sites": [["Sr", "2a", 0, 0, 0], ["Ca", "4j", 0.5, 0, 0.3124], ["Zn", "4i", 0, 0, 0.432], ["Zn", "4j", 0.5, 0, 0.1378]], "relaxed_in": "r²SCAN", "starting_structure": "a calculated one from the Alexandria database"}, "ground_state": {"method": "r²SCAN", "program": "dft", "energy_above_hull_meV_per_atom": 28, "magnetic_order": "none"}, "notes_on_the_results": {"notes": ["At Sr and Ca, a coarser mesh of k-points may change the gradient by up to a quarter, or by 0.04 × 10²¹ V/m² where it is small.", "Where the asymmetry is near 1, Vzz's sign and axis say little."]}, "run_times": {"this_property": ["r²SCAN single point with electric field gradients, 2 runs (7 atoms): 10 s (1,125 k-points) and 16 s (2,352 k-points) on 16 vCPUs (AMD EPYC)."]}}